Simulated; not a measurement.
{"formula": "Rh2PdPt3", "space_group": "P4/mmm", "property": "electric field gradients and quadrupole couplings", "method": {"name": "r²SCAN", "program": "our DFT code", "known_error": "These runs use our DFT code's usual PAW data, as the ground state did."}, "notes": ["The gradients are for atoms at rest. Vzz is the tensor's principal value of largest size. A coupling is the size of eQVzz/h, for the isotope's tabulated quadrupole moment Q (Stone, IAEA, INDC(NDS)-0833, 2021). A site's number counts its element's sites in the structure's order.", "Spin–orbit coupling is left out, which can move the gradients at and beside Pt. In our tests it moved some heavy elements' by next to nothing, and Bi's in Bi₂Se₃ by over half.", "The gradients are those of the magnetic state, whose order, uneven filling of the orbitals or slight distortion can give a site a gradient or an asymmetry that the structure's symmetry forbids. Where it makes a site's atoms differ, the largest is given. An NQR line leaves out the hyperfine field of that order, which would split it.", "The remaining notes are on the crystal's structure and ground state.", "The magnetic orders were compared without spin–orbit coupling, which is strong on Rh, and can change which is lowest.", "r²SCAN can give a metal moments that are too large, or that the real one lacks, and can choose the wrong order."], "caution": "Some of these results are doubtful; see the notes after them.", "structure": {"cell": {"a": 2.744, "c": 11.75}, "sites": [["Rh", "2g", 0, 0, 0.3352], ["Pd", "1a", 0, 0, 0], ["Pt", "1d", 0.5, 0.5, 0.5], ["Pt", "2h", 0.5, 0.5, 0.1719]], "relaxed_in": "r²SCAN", "starting_structure": "a calculated one from the Alexandria database"}, "values": {"sites": {"Rh": {"Vzz_1e21_V_per_m2": -0.93, "asymmetry": 0.0}, "Pd": {"Vzz_1e21_V_per_m2": 0.95, "asymmetry": 0.0, "isotope": "105Pd", "quadrupole_coupling_size_MHz": 15.2, "highest_NQR_line_MHz": 4.55}, "Pt1": {"Vzz_1e21_V_per_m2": 1.11, "asymmetry": 0.0, "Vzz_axis": "along c"}, "Pt2": {"Vzz_1e21_V_per_m2": -0.32, "asymmetry": 0.0, "Vzz_axis": "along c"}}}, "ground_state": {"method": "r²SCAN", "program": "our DFT code", "energy_above_hull_meV_per_atom": 2, "magnetic_order": "antiferromagnetic", "kind_of_order_is_decided_in_this_method": false}, "notes_on_the_results": {"notes": ["At Pt2, a coarser mesh of k-points changes the gradient by 17%.", "By Löwdin's projections in our DFT code, Pt1's d orbitals hold 8.86 electrons, and dxy + dx²−y² − (dxz + dyz)/2 − dz² is 0.00, with z along the axis of Vzz; Pt2's d orbitals hold 8.91 electrons, and dxy + dx²−y² − (dxz + dyz)/2 − dz² is −0.05, with z along the axis of Vzz. These counts move charge from anions to cations, so they compare only between sites with like neighbours, and to about 0.03 electron. A positive imbalance makes Vzz more positive, but uneven p orbitals, which aren't counted, often outweigh it.", "The gradient at Pd, Pt1 and Pt2 is what is left of large parts that cancel. In our repeats of gradients over 0.3 × 10²¹ V/m² that passed our other checks, our DFT code's and VASP's sizes differed by over a quarter at 3 of 36 sites of Pd.", "At Rh and Pd, a coarser mesh of k-points may change the gradient by up to a quarter, or by 0.04 × 10²¹ V/m² where it is small.", "We haven't compared a gradient at Pt1 and Pt2 with measurement, so the known error doesn't cover it.", "The remaining notes are on the crystal's structure and ground state.", "The magnetic order is undecided, since the lowest states are too close to rank with confidence."]}, "run_times": {"this_property": ["Our DFT code, r²SCAN single point with electric field gradients, 3 runs (6 atoms, 4,410 k-points, spin-polarised): 41 to 75 s each on 16 vCPUs (Intel Xeon), summing to 2.8 min.", "Our DFT code, r²SCAN search for the lowest filling of the orbitals with electric field gradients (6 atoms, 4,410 k-points, spin-polarised): 2.8 min on 16 vCPUs (Intel Xeon).", "Our DFT code, r²SCAN single point with electric field gradients on a coarser k-mesh as a check, 3 runs (6 atoms, 2,048 k-points, spin-polarised): 1.9 to 2.4 min each on 4 vCPUs (Intel Xeon), summing to 6.4 min.", "Our DFT code, r²SCAN search for the lowest filling of the orbitals with electric field gradients on a coarser k-mesh as a check (6 atoms, 2,048 k-points, spin-polarised): 6.7 min on 4 vCPUs (Intel Xeon).", "Our DFT code, r²SCAN single point (6 atoms, 972 k-points, spin-polarised): 2.1 min on 4 vCPUs (AMD EPYC).", "Together these used 2.5 vCPU-hours."]}}